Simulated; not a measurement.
{"formula": "VRe", "space_group": "Pm-3m", "property": "optical response and colour of a metal", "method": {"name": "r²SCAN", "program": "dft", "known_error": "In our tests on 21 metals, its reflectance near 633 nm missed the measured one by 4 percentage points in the median, but by 19 to 28 in copper, TiN and AuAl₂, and in an earlier test by 38 in VN."}, "notes": ["The spectrum is that of independent particles, without local fields or spin–orbit coupling. The free electrons' damping isn't calculated, but taken as 0.1 eV. The transitions between bands are smeared by 0.1 eV, and their lifetimes, which would smooth peaks and dips, are left out.", "A reflectance is a flat surface's at normal incidence, and the colour is that of its mirror reflection in daylight. They and ε are means over polarisations. The film is free-standing and has that mean ε, and the sunlight is AM1.5G. The sphere is far smaller than the wavelength, and a value for a range is a mean over photon energy.", "The lowest plasmon is taken as the first energy at which ε₁ rises through zero with an ε₂ under 2, or under 5 if that zero is sharp. The strongest peak of energy loss can lie far higher. Over 8 eV ε₁ often grazes zero, so the plasmon can be many eV wide, and another zero could have counted. Its energy hasn't been tested against measurement."], "values": {"unscreened_plasma_energy_of_free_electrons_eV": 5.47, "lowest_plasmon_eV": 12.39, "interband_onset_eV": null, "reflectance_percent": {"450 nm": 55, "550 nm": 55, "633 nm": 53, "650 nm": 53}, "permittivity_at_633_nm": {"ε1": 6.9, "ε2": 24}, "interband_ε2": {"0.5 eV": 169, "0.75 eV": 70, "1 eV": 37, "1.25 eV": 26, "1.5 eV": 28, "2 eV": 24, "3 eV": 23, "5 eV": 16}, "colour_CIELAB": {"L*": 79, "a*": -1, "b*": 0, "C*": 1}, "sunlight_absorbed_by_an_opaque_piece_percent": 38, "daylight_through_a_10_nm_film_percent": 16, "absorption_of_a_small_sphere_in_water_um2_per_um3": {"400 to 700 nm": 9.1, "700 to 1350 nm": 4.6}, "mean_interband_ε2_from_800_to_2500_nm": 59}, "structure": {"cell": {"a": 3.021}, "sites": [["V", "1a", 0, 0, 0], ["Re", "1b", 0.5, 0.5, 0.5]], "relaxed_in": "r²SCAN", "starting_structure": "a calculated one from the Open Quantum Materials Database"}, "ground_state": {"method": "r²SCAN", "program": "dft", "energy_above_hull_meV_per_atom": 0, "magnetic_order": "none"}, "notes_on_the_results": {"notes": ["The mean ε₁ first rises through zero at 0.43 eV, but with an ε₂ of 147 that is too damped to count as a plasmon. The lowest zero that is sharp, or has little loss, is the plasmon at 12.39 eV.", "Up to 8 eV, the mean ε₂ of the transitions between bands has local peaks of 175 at 0.6 eV and 33 at 4.2 eV. It is already over 1 at 0.3 eV, the lowest energy that is looked at, so no onset is given. A clear window, in which it stays under 1 just above the plasmon, is looked for only where the plasmon lies under 5 eV.", "The absorption of a small sphere of it in water has no strong, clear peak between 0.5 and 5 eV, but rises to 27 μm² per μm³ by 5 eV. The sphere's plasmon needs ε₁ near −3.5 and a small ε₂."]}, "run_times": {"this_property": ["r²SCAN single point with independent-particle optics (2 atoms, 2,000 k-points, 36 bands, k·p interpolation between the k-points): 25 s on 4 vCPUs (Intel Xeon)."]}}